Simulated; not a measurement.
{"formula": "Ba3Ir4Zn2", "space_group": "C2/m", "property": "Mössbauer parameters", "of": {"nucleus": "193Ir"}, "method": {"name": "r²SCAN", "program": "dft", "known_error": "These runs use the DFT code's usual PAW data, as the ground state did."}, "notes": ["The hyperfine field rests on the calculated magnetic order, leaves out its orbital and dipolar parts, which can be as large, and isn't given as a value. It has hardly been tested at this nucleus, and may be several times off.", "Spin–orbit coupling is left out, which can move the gradients at and beside Ir. In our tests it moved some heavy elements' by next to nothing, and Bi's in Bi₂Se₃ by over half.", "The gradients are those of the magnetic state, whose order, uneven filling of the orbitals or slight distortion can give a site a gradient or an asymmetry that the structure's symmetry forbids.", "The remaining notes are on the crystal's structure and ground state.", "The magnetic orders were compared without spin–orbit coupling, which is strong on Ir, and can change which is lowest."], "caution": "The crystal's structure or ground state is in some doubt; see the notes after the results.", "values": {"sites": {"Ir1": {"isomer_shift_mm_per_s": 1.65, "quadrupole_splitting_mm_per_s": -4.24, "Vzz_1e21_V_per_m2": -25.9, "asymmetry": 0.63, "Vzz_axis": "towards a neighbouring Ir", "contact_hyperfine_field_T": null}, "Ir2": {"isomer_shift_mm_per_s": 1.15, "quadrupole_splitting_mm_per_s": 2.82, "Vzz_1e21_V_per_m2": 18.3, "asymmetry": 0.13, "Vzz_axis": "at 81° to its shortest bond (to Ir)", "contact_hyperfine_field_T": null}}, "mean_isomer_shift_mm_per_s": 1.4}, "structure": {"cell": {"a": 11.605, "b": 4.467, "c": 8.795, "beta": 106.39}, "sites": [["Ba", "2a", 0, 0, 0], ["Ba", "4i", 0.3744, 0, 0.6267], ["Ir", "4i", 0.0825, 0, 0.6286], ["Ir", "4i", 0.2347, 0, 0.9223], ["Zn", "4i", 0.3302, 0, 0.2268]], "relaxed_in": "r²SCAN", "starting_structure": "a calculated one from the Alexandria database"}, "ground_state": {"method": "r²SCAN", "program": "dft", "energy_above_hull_meV_per_atom": 60, "magnetic_order": "ferromagnetic", "kind_of_order_is_decided_in_this_method": false}, "notes_on_the_results": {"notes": ["The parameters are for atoms at rest. Velocities are for the γ ray of 73 keV. The splitting has the sign of eQVzz, for the ground level's tabulated quadrupole moment Q of +751 mb (Stone, IAEA, INDC(NDS)-0833, 2021). A site's number counts its element's sites in the structure's order.", "At Ir1 the calculation gives a contact hyperfine field of −1.4 T, counted as positive along the crystal's net spin moment.", "At Ir2 the calculation gives a contact hyperfine field of −10.0 T, counted as positive along the crystal's net spin moment.", "By Löwdin's projections in the DFT code, Ir1's d orbitals hold 8.13 electrons, and dxy + dx²−y² − (dxz + dyz)/2 − dz² is +0.39, with z along the axis of Vzz; Ir2's d orbitals hold 8.15 electrons, and dxy + dx²−y² − (dxz + dyz)/2 − dz² is −0.32, with z along the axis of Vzz. These counts move charge from anions to cations, so they compare only between sites with like neighbours, and to about 0.03 electron. A positive imbalance makes Vzz more positive, but uneven p orbitals, which aren't counted, often outweigh it.", "The isomer shift is against Ir metal, from the density at the nucleus by a straight line that is fitted to the measured shifts of 7 sites. So few sites make the known error itself unsure, and five of them are complex ions, which we calculated in salts of our own choice.", "The remaining notes are on the crystal's structure and ground state.", "The magnetic order is undecided, since the lowest states are too close to rank with confidence. DFT often gives a metal weak moments that the real one lacks, so this one's may not be real.", "Spin–orbit coupling takes the ground state's largest spin moment from 0.35 to 0.21 μB."]}, "run_times": {"this_property": ["r²SCAN single point with electric field gradients (9 atoms, 1,728 k-points, spin-polarised): 3.0 min on 16 vCPUs (Intel Xeon).", "r²SCAN single point with electric field gradients on a coarser k-mesh as a check (9 atoms, 972 k-points, spin-polarised): 78 s on 16 vCPUs (Intel Xeon).", "r²SCAN single point (9 atoms, 480 k-points, spin-polarised): 67 s on 16 vCPUs (AMD EPYC).", "Together these used 86 vCPU-minutes."]}}